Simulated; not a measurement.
{"material": "amorphous Ti₀.₇Zr₀.₃O₂ on InSb", "family": "amorphous insulators on silicon, germanium and other cubic channels", "design": {"channel": "InSb", "host": "Ti", "guest": "Zr", "share": 0.3, "nitrogen": 0}, "what": "one periodic stack of amorphous Ti₀.₇Zr₀.₃O₂ and InSb(001), with two interfaces", "formula": "In48Ti42Zr18O132Sb40", "method": "A stack is periodic, with two abrupt interfaces on InSb(001), and has no native oxide, interlayer, hydrogen or fixed charge. Both of the channel's faces end in In. The insulator has just enough extra anions to take the electrons of the faces' cut bonds. The insulator was melted and quenched between the faces by the learned potential PET-MAD, with every mass set to 25 u, under restraints that keep the channel whole, its back bonds free of anions, the anions apart and the film unpolarised. Then r²SCAN relaxed it for up to about eight steps at one k-point, with the channel's inner planes held, and lined up the two sides by the potentials at their atoms. The insulator's edges are medians over 6 cells of the glass alone, which PET-MAD quenched and r²SCAN relaxed. They are from PBE0 with 1/ε∞ of exact exchange, in one snapshot of PET-MAD's zero-point and 300 K vibrations. The channel's edges are HSE06's at r²SCAN's lattice, with the valence edge raised as spin–orbit coupling raises r²SCAN's. The code is our DFT code, but for the channel's lattice and spin–orbit shift and the glass's ε∞, which are VASP's.", "check_against_measurements": {"summary": "This method failed its check, against internal photoemission from one group on 12 channels and photoemission from seven groups on silicon. Between channels, a change in the insulator's conduction edge over the channel's valence edge was 0.68 eV off (root mean square), where 0.5 was allowed and predicting no change gives 0.70. A change of insulator was 0.69 eV off for electrons, against 0.64, and 0.87 for holes, against 0.92. Without silica, both were about twice as far off as predicting no change. Against internal photoemission, the conduction edges of insulators other than silica lay 0.5 eV too low on silicon, on average, and 0.5 eV too high on germanium. Barriers for holes were 0.7 eV too high on average, and Al₂O₃'s and HfO₂'s on silicon 0.9 to 2.3 eV too high. Nine of the alloy channels weren't compared, SiGe among them. The channel's gap, which the barrier for electrons subtracts, is unchecked, as are the density, the permittivity and the bonds.", "properties": {}}, "caveats": ["The potential feels no long-range field, and it sets where the ions near the interface end up, and so the interface's dipole. Melting eight pairs again in r²SCAN moved their mean barriers by up to 0.7 eV, and the standard errors leave that out.", "A stack has a gap if r²SCAN gives it over 0.3 eV at its one k-point. The others are averaged in, and the mean is unsound if they are the majority.", "By our own rule, a cell is partly crystallised if its cations' strongest Bragg peak is over half a perfect crystal's. Glassy ones have 0.15 to 0.4 of it, and some lie between.", "The hybrid's gaps of these glasses can miss those of real films by about 2 eV either way. Silica's is 9.9 eV against a measured 8.9 (Afanas'ev and Stesmans, 2000)."], "caution": "Some of these results are doubtful; see the notes after them.", "this_stack": {"electron_barrier_ev": 1.892, "hole_barrier_ev": 2.704, "r2scan_gap_at_one_k_point_ev": 1.024}, "mean_of_all_stacks": {"electron_barrier_ev": 1.8, "hole_barrier_ev": 2.793, "percent_with_a_gap": 100.0}, "partly_crystallised": false, "strongest_bragg_peak_of_the_cations": 0.151, "mean_atom_of_the_channel_faces": {"bonds_to_insulator_anions": 2.375, "bonds_to_insulator_cations": 0.25, "bonds_along_the_face": 0.0, "share_with_under_four_bonds": 0.062}, "largest_force_left_ev_angstrom": 0.286, "quench_ps": 13.8, "structure_from_learned_potential": {"lattice_angstrom": [[13.113, 0.0, 0.0], [0.0, 13.113, 0.0], [0.0, 0.0, 34.261]], "sites_fractional": [["In", 0.9856, 0.9891, 0.4836], ["In", 0.2701, 0.2742, 0.4713], ["In", 0.0541, 0.5317, 0.4922], ["In", 0.2478, 0.7354, 0.4815], ["In", 0.483, 0.0555, 0.4892], ["In", 0.718, 0.2287, 0.4718], ["In", 0.4739, 0.4873, 0.4842], ["In", 0.7482, 0.7653, 0.4507], ["Sb", 0.1191, 0.3887, 0.4338], ["Sb", 0.3737, 0.1308, 0.4262], ["Sb", 0.1211, 0.8687, 0.4356], ["Sb", 0.382, 0.6282, 0.4314], ["Sb", 0.6171, 0.3841, 0.4309], ["Sb", 0.8731, 0.1193, 0.4325], ["Sb", 0.5988, 0.8973, 0.4277], ["Sb", 0.89, 0.6154, 0.4332], ["In", 0.9984, 0.2505, 0.3851], ["In", 0.2446, 0.9936, 0.3842], ["In", 0.9994, 0.7479, 0.3831], ["In", 0.2521, 0.5036, 0.3841], ["In", 0.5049, 0.2552, 0.3815], ["In", 0.7467, 0.9964, 0.3826], ["In", 0.5035, 0.7536, 0.3815], ["In", 0.7536, 0.5014, 0.3839], ["Sb", 0.125, 0.125, 0.3349], ["Sb", 0.375, 0.375, 0.3349], ["Sb", 0.125, 0.625, 0.3349], ["Sb", 0.375, 0.875, 0.3349], ["Sb", 0.625, 0.125, 0.3349], ["Sb", 0.875, 0.375, 0.3349], ["Sb", 0.625, 0.625, 0.3349], ["Sb", 0.875, 0.875, 0.3349], ["In", 0.0, 0.0, 0.2871], ["In", 0.25, 0.25, 0.2871], ["In", 0.0, 0.5, 0.2871], ["In", 0.25, 0.75, 0.2871], ["In", 0.5, 0.0, 0.2871], ["In", 0.75, 0.25, 0.2871], ["In", 0.5, 0.5, 0.2871], ["In", 0.75, 0.75, 0.2871], ["Sb", 0.125, 0.375, 0.2392], ["Sb", 0.375, 0.125, 0.2392], ["Sb", 0.125, 0.875, 0.2392], ["Sb", 0.375, 0.625, 0.2392], ["Sb", 0.625, 0.375, 0.2392], ["Sb", 0.875, 0.125, 0.2392], ["Sb", 0.625, 0.875, 0.2392], ["Sb", 0.875, 0.625, 0.2392], ["In", 0.0, 0.25, 0.1914], ["In", 0.25, 0.0, 0.1914], ["In", 0.0, 0.75, 0.1914], ["In", 0.25, 0.5, 0.1914], ["In", 0.5, 0.25, 0.1914], ["In", 0.75, 0.0, 0.1914], ["In", 0.5, 0.75, 0.1914], ["In", 0.75, 0.5, 0.1914], ["Sb", 0.125, 0.125, 0.1435], ["Sb", 0.375, 0.375, 0.1435], ["Sb", 0.125, 0.625, 0.1435], ["Sb", 0.375, 0.875, 0.1435], ["Sb", 0.625, 0.125, 0.1435], ["Sb", 0.875, 0.375, 0.1435], ["Sb", 0.625, 0.625, 0.1435], ["Sb", 0.875, 0.875, 0.1435], ["In", 0.9961, 0.0032, 0.0925], ["In", 0.2572, 0.2397, 0.0927], ["In", 0.0115, 0.4902, 0.0949], ["In", 0.2472, 0.7517, 0.0936], ["In", 0.5048, 0.9934, 0.0949], ["In", 0.758, 0.2419, 0.0933], ["In", 0.4988, 0.4989, 0.0977], ["In", 0.7496, 0.7534, 0.0957], ["Sb", 0.1318, 0.3595, 0.0409], ["Sb", 0.3853, 0.1126, 0.045], ["Sb", 0.1389, 0.8935, 0.0457], ["Sb", 0.3663, 0.6059, 0.0487], ["Sb", 0.6126, 0.3619, 0.0515], ["Sb", 0.8787, 0.1289, 0.0367], ["Sb", 0.6272, 0.8735, 0.0441], ["Sb", 0.8845, 0.6261, 0.0545], ["In", 0.0543, 0.2142, 0.9828], ["In", 0.278, 0.9998, 0.9837], ["In", 0.9852, 0.7832, 0.0091], ["In", 0.2911, 0.4469, 0.9926], ["In", 0.503, 0.2433, 0.9923], ["In", 0.712, 0.0327, 0.9931], ["In", 0.5226, 0.7051, 0.0081], ["In", 0.7452, 0.4966, 0.0145], ["O", 0.2885, 0.6393, 0.8123], ["Ti", 0.526, 0.7916, 0.7469], ["Ti", 0.67, 0.3952, 0.9236], ["O", 0.2939, 0.1926, 0.7104], ["O", 0.7618, 0.1762, 0.6585], ["O", 0.518, 0.7052, 0.8765], ["O", 0.6037, 0.0728, 0.6139], ["Ti", 0.5366, 0.807, 0.9209], ["O", 0.3091, 0.6034, 0.6966], ["Ti", 0.0785, 0.2046, 0.8908], ["O", 0.3247, 0.061, 0.8115], ["O", 0.7297, 0.3858, 0.9674], ["Ti", 0.1234, 0.4339, 0.917], ["Ti", 0.4195, 0.0465, 0.6744], ["O", 0.534, 0.4217, 0.7578], ["Ti", 0.2487, 0.9392, 0.8083], ["Ti", 0.3448, 0.7299, 0.6618], ["O", 0.1947, 0.1343, 0.9717], ["O", 0.1891, 0.5505, 0.7524], ["O", 0.0892, 0.5864, 0.6807], ["Ti", 0.8536, 0.5939, 0.8435], ["O", 0.0822, 0.9016, 0.6984], ["Zr", 0.3464, 0.1461, 0.5792], ["O", 0.797, 0.1287, 0.5498], ["Ti", 0.8116, 0.854, 0.9366], ["Ti", 0.5779, 0.9242, 0.831], ["O", 0.9117, 0.611, 0.6183], ["O", 0.9875, 0.1224, 0.5836], ["O", 0.6581, 0.5407, 0.9122], ["O", 0.6673, 0.7748, 0.9349], ["O", 0.1793, 0.2612, 0.6464], ["O", 0.7664, 0.8407, 0.5009], ["Ti", 0.5909, 0.9258, 0.6151], ["O", 0.6981, 0.6539, 0.6553], ["O", 0.344, 0.2988, 0.8933], ["O", 0.0452, 0.7216, 0.955], ["O", 0.4239, 0.5057, 0.9578], ["O", 0.5168, 0.5361, 0.6781], ["O", 0.7964, 0.7633, 0.5757], ["O", 0.6353, 0.2558, 0.5935], ["O", 0.682, 0.2434, 0.8179], ["O", 0.881, 0.918, 0.8982], ["Ti", 0.1973, 0.5193, 0.6993], ["Zr", 0.2196, 0.9481, 0.616], ["O", 0.1083, 0.4907, 0.822], ["O", 0.6172, 0.6949, 0.7342], ["Ti", 0.1129, 0.1603, 0.5417], ["Ti", 0.6637, 0.3712, 0.561], ["O", 0.3889, 0.5579, 0.5375], ["Zr", 0.3351, 0.1975, 0.8456], ["O", 0.5252, 0.9155, 0.8797], ["O", 0.2419, 0.858, 0.764], ["Ti", 0.5861, 0.6527, 0.6848], ["Zr", 0.5789, 0.0741, 0.7432], ["O", 0.3321, 0.9794, 0.5753], ["O", 0.5452, 0.4131, 0.5367], ["Ti", 0.4212, 0.3992, 0.9181], ["O", 0.402, 0.7282, 0.764], ["O", 0.1926, 0.1035, 0.5909], ["Zr", 0.5193, 0.0499, 0.9214], ["Zr", 0.1996, 0.4054, 0.7829], ["Zr", 0.2689, 0.6281, 0.5689], ["O", 0.2376, 0.4704, 0.5719], ["Ti", 0.2672, 0.3062, 0.6858], ["Ti", 0.8347, 0.1659, 0.7811], ["Ti", 0.7888, 0.8794, 0.5489], ["O", 0.036, 0.4673, 0.9541], ["Ti", 0.307, 0.1231, 0.7579], ["O", 0.438, 0.9146, 0.5087], ["O", 0.6437, 0.1071, 0.8811], ["O", 0.3972, 0.3692, 0.6902], ["Ti", 0.0486, 0.5927, 0.6294], ["Ti", 0.2796, 0.2088, 0.9366], ["O", 0.4556, 0.1194, 0.871], ["O", 0.9824, 0.203, 0.6613], ["O", 0.7243, 0.1024, 0.758], ["Zr", 0.8914, 0.476, 0.583], ["O", 0.8657, 0.4692, 0.8181], ["O", 0.3542, 0.6179, 0.6236], ["Ti", 0.6007, 0.5858, 0.8586], ["O", 0.6298, 0.1132, 0.4969], ["O", 0.9953, 0.1679, 0.9293], ["O", 0.1095, 0.8834, 0.5849], ["O", 0.0501, 0.3457, 0.8739], ["Zr", 0.7771, 0.0151, 0.8766], ["Ti", 0.3995, 0.8668, 0.5545], ["O", 0.6546, 0.6236, 0.9895], ["O", 0.9546, 0.6828, 0.8337], ["O", 0.5439, 0.3307, 0.9326], ["O", 0.31, 0.7609, 0.5383], ["O", 0.098, 0.2751, 0.5821], ["O", 0.0517, 0.4606, 0.6117], ["Ti", 0.1768, 0.3718, 0.6047], ["O", 0.0891, 0.0304, 0.5265], ["O", 0.8684, 0.8682, 0.9831], ["O", 0.4787, 0.9441, 0.6508], ["O", 0.2022, 0.0381, 0.7513], ["O", 0.3275, 0.8503, 0.8349], ["O", 0.8432, 0.7156, 0.9246], ["O", 0.7199, 0.9746, 0.9348], ["O", 0.3077, 0.2959, 0.5844], ["O", 0.6015, 0.3045, 0.6787], ["Zr", 0.2537, 0.699, 0.7554], ["Ti", 0.8733, 0.16, 0.69], ["O", 0.8498, 0.0836, 0.8335], ["O", 0.0732, 0.0203, 0.6373], ["Zr", 0.9625, 0.5969, 0.9335], ["O", 0.5062, 0.2158, 0.7481], ["Zr", 0.4834, 0.4296, 0.8123], ["O", 0.3905, 0.1363, 0.6342], ["O", 0.5592, 0.1056, 0.6851], ["Ti", 0.2066, 0.9232, 0.7148], ["O", 0.042, 0.1296, 0.8498], ["O", 0.4769, 0.2751, 0.8299], ["Ti", 0.0794, 0.165, 0.6272], ["Zr", 0.413, 0.72, 0.83], ["O", 0.4763, 0.7481, 0.6838], ["O", 0.4511, 0.4343, 0.6123], ["O", 0.1555, 0.2978, 0.935], ["Ti", 0.5716, 0.1679, 0.8396], ["Ti", 0.7533, 0.3549, 0.8359], ["O", 0.1156, 0.941, 0.8236], ["O", 0.512, 0.8424, 0.5828], ["O", 0.2747, 0.2428, 0.7915], ["O", 0.2211, 0.158, 0.8865], ["Ti", 0.728, 0.6362, 0.9435], ["O", 0.9078, 0.9224, 0.6127], ["O", 0.7385, 0.4769, 0.5779], ["O", 0.2576, 0.7848, 0.6998], ["Zr", 0.6457, 0.1165, 0.5588], ["O", 0.8345, 0.5628, 0.9665], ["O", 0.1191, 0.7256, 0.7953], ["O", 0.1702, 0.6226, 0.513], ["O", 0.4096, 0.0418, 0.7323], ["O", 0.8924, 0.0218, 0.6914], ["O", 0.2288, 0.8891, 0.945], ["O", 0.7193, 0.642, 0.8445], ["O", 0.9968, 0.2199, 0.517], ["O", 0.259, 0.4749, 0.928], ["Ti", 0.5149, 0.3294, 0.7195], ["Ti", 0.0038, 0.9702, 0.58], ["Zr", 0.1573, 0.6281, 0.8437], ["O", 0.9068, 0.8011, 0.6714], ["O", 0.6901, 0.8591, 0.6383], ["O", 0.884, 0.5392, 0.8891], ["O", 0.5903, 0.1227, 0.9678], ["O", 0.8825, 0.3239, 0.5873], ["Ti", 0.9888, 0.3767, 0.8244], ["O", 0.5358, 0.8117, 0.8042], ["Ti", 0.4005, 0.4947, 0.653], ["O", 0.3025, 0.8128, 0.6223], ["O", 0.7543, 0.3332, 0.8872], ["Zr", 0.3887, 0.4125, 0.5584], ["O", 0.2593, 0.6652, 0.9633], ["O", 0.2481, 0.443, 0.6523], ["Ti", 0.3535, 0.6167, 0.9329], ["O", 0.2747, 0.9849, 0.6726], ["O", 0.8617, 0.2326, 0.7344], ["O", 0.9341, 0.8949, 0.8149], ["O", 0.139, 0.655, 0.5994], ["O", 0.4665, 0.4758, 0.8789], ["O", 0.7084, 0.9161, 0.8418], ["O", 0.3337, 0.4331, 0.8067], ["Ti", 0.9833, 0.0306, 0.8176], ["O", 0.0951, 0.5701, 0.8958], ["O", 0.3794, 0.102, 0.9428], ["O", 0.0653, 0.3242, 0.7886], ["O", 0.4742, 0.1293, 0.5462], ["O", 0.359, 0.3062, 0.9688], ["O", 0.5001, 0.916, 0.9508], ["O", 0.9489, 0.5039, 0.5331], ["Zr", 0.802, 0.75, 0.6337], ["O", 0.8758, 0.2841, 0.8161], ["O", 0.9201, 0.9345, 0.5361], ["O", 0.5576, 0.0539, 0.8067], ["O", 0.5733, 0.9165, 0.7385], ["Zr", 0.1772, 0.7617, 0.9266], ["Ti", 0.0326, 0.806, 0.8265], ["Ti", 0.9002, 0.2162, 0.5565], ["O", 0.1086, 0.7695, 0.8719], ["O", 0.5075, 0.5893, 0.8172], ["Ti", 0.9646, 0.926, 0.6671], ["O", 0.2896, 0.6734, 0.888], ["O", 0.6756, 0.9589, 0.5637], ["O", 0.1938, 0.379, 0.7218], ["O", 0.9543, 0.0897, 0.7728], ["O", 0.3706, 0.369, 0.4993], ["Ti", 0.631, 0.1928, 0.6483], ["O", 0.2366, 0.1876, 0.5204], ["O", 0.7383, 0.3089, 0.5239], ["O", 0.459, 0.7125, 0.9491], ["O", 0.6413, 0.4486, 0.8371]]}, "structure_after_r2scan": {"lattice_angstrom": [[13.113, 0.0, 0.0], [0.0, 13.113, 0.0], [0.0, 0.0, 34.261]], "sites_fractional": [["In", 0.9835, 0.9859, 0.4845], ["In", 0.261, 0.2832, 0.4731], ["In", 0.0424, 0.5503, 0.4952], ["In", 0.246, 0.7363, 0.483], ["In", 0.4749, 0.0798, 0.4907], ["In", 0.73, 0.2224, 0.4813], ["In", 0.4858, 0.4666, 0.4762], ["In", 0.7407, 0.7687, 0.452], ["Sb", 0.1104, 0.3985, 0.4369], ["Sb", 0.3654, 0.1425, 0.4266], ["Sb", 0.1199, 0.8674, 0.4362], ["Sb", 0.3819, 0.6247, 0.4342], ["Sb", 0.6343, 0.3693, 0.4307], ["Sb", 0.8733, 0.1178, 0.4338], ["Sb", 0.5898, 0.8979, 0.4291], ["Sb", 0.8858, 0.6222, 0.4349], ["In", 0.9983, 0.2518, 0.3862], ["In", 0.2434, 0.9934, 0.3848], ["In", 0.9995, 0.7489, 0.383], ["In", 0.2504, 0.5031, 0.3852], ["In", 0.5055, 0.2549, 0.3811], ["In", 0.7435, 0.9937, 0.3835], ["In", 0.5005, 0.7508, 0.3819], ["In", 0.7556, 0.504, 0.3836], ["Sb", 0.125, 0.125, 0.3349], ["Sb", 0.375, 0.375, 0.3349], ["Sb", 0.125, 0.625, 0.3349], ["Sb", 0.375, 0.875, 0.3349], ["Sb", 0.625, 0.125, 0.3349], ["Sb", 0.875, 0.375, 0.3349], ["Sb", 0.625, 0.625, 0.3349], ["Sb", 0.875, 0.875, 0.3349], ["In", 0.0, 0.0, 0.2871], ["In", 0.25, 0.25, 0.2871], ["In", 0.0, 0.5, 0.2871], ["In", 0.25, 0.75, 0.2871], ["In", 0.5, 0.0, 0.2871], ["In", 0.75, 0.25, 0.2871], ["In", 0.5, 0.5, 0.2871], ["In", 0.75, 0.75, 0.2871], ["Sb", 0.125, 0.375, 0.2392], ["Sb", 0.375, 0.125, 0.2392], ["Sb", 0.125, 0.875, 0.2392], ["Sb", 0.375, 0.625, 0.2392], ["Sb", 0.625, 0.375, 0.2392], ["Sb", 0.875, 0.125, 0.2392], ["Sb", 0.625, 0.875, 0.2392], ["Sb", 0.875, 0.625, 0.2392], ["In", 0.0, 0.25, 0.1914], ["In", 0.25, 0.0, 0.1914], ["In", 0.0, 0.75, 0.1914], ["In", 0.25, 0.5, 0.1914], ["In", 0.5, 0.25, 0.1914], ["In", 0.75, 0.0, 0.1914], ["In", 0.5, 0.75, 0.1914], ["In", 0.75, 0.5, 0.1914], ["Sb", 0.125, 0.125, 0.1435], ["Sb", 0.375, 0.375, 0.1435], ["Sb", 0.125, 0.625, 0.1435], ["Sb", 0.375, 0.875, 0.1435], ["Sb", 0.625, 0.125, 0.1435], ["Sb", 0.875, 0.375, 0.1435], ["Sb", 0.625, 0.625, 0.1435], ["Sb", 0.875, 0.875, 0.1435], ["In", 0.9963, 0.0031, 0.0918], ["In", 0.254, 0.2429, 0.0922], ["In", 0.0108, 0.4912, 0.0947], ["In", 0.2472, 0.7524, 0.094], ["In", 0.502, 0.9968, 0.0951], ["In", 0.7567, 0.2441, 0.0931], ["In", 0.4994, 0.4973, 0.0977], ["In", 0.753, 0.7518, 0.0958], ["Sb", 0.1302, 0.3657, 0.0407], ["Sb", 0.383, 0.1159, 0.0444], ["Sb", 0.1415, 0.8938, 0.0446], ["Sb", 0.3697, 0.6105, 0.0493], ["Sb", 0.6149, 0.3655, 0.0501], ["Sb", 0.8777, 0.1305, 0.0365], ["Sb", 0.6329, 0.881, 0.0461], ["Sb", 0.8896, 0.63, 0.052], ["In", 0.0505, 0.2165, 0.9846], ["In", 0.2749, 0.0023, 0.9832], ["In", 0.9899, 0.7848, 0.0059], ["In", 0.2841, 0.4643, 0.9925], ["In", 0.4986, 0.2511, 0.9928], ["In", 0.7079, 0.0397, 0.9931], ["In", 0.533, 0.7128, 0.0131], ["In", 0.7503, 0.4998, 0.0131], ["O", 0.2636, 0.6526, 0.8153], ["Ti", 0.5247, 0.7792, 0.7627], ["Ti", 0.66, 0.4012, 0.9229], ["O", 0.318, 0.2055, 0.7102], ["O", 0.7518, 0.1911, 0.6597], ["O", 0.5062, 0.6974, 0.8848], ["O", 0.602, 0.0918, 0.6148], ["Ti", 0.5409, 0.817, 0.9206], ["O", 0.2915, 0.6158, 0.7], ["Ti", 0.0733, 0.2054, 0.8921], ["O", 0.3292, 0.0698, 0.8109], ["O", 0.7253, 0.3925, 0.9653], ["Ti", 0.1221, 0.4352, 0.9166], ["Ti", 0.4151, 0.0541, 0.673], ["O", 0.4922, 0.4111, 0.7594], ["Ti", 0.2518, 0.9495, 0.8066], ["Ti", 0.3289, 0.7307, 0.6607], ["O", 0.1915, 0.1389, 0.9736], ["O", 0.1882, 0.5474, 0.7559], ["O", 0.0736, 0.5793, 0.6871], ["Ti", 0.8478, 0.5965, 0.8399], ["O", 0.0769, 0.9166, 0.704], ["Zr", 0.34, 0.1656, 0.5801], ["O", 0.7945, 0.1647, 0.5413], ["Ti", 0.8118, 0.8605, 0.937], ["Ti", 0.5751, 0.923, 0.8269], ["O", 0.8929, 0.6211, 0.6215], ["O", 0.9833, 0.1208, 0.5832], ["O", 0.6544, 0.5462, 0.9117], ["O", 0.6706, 0.7821, 0.934], ["O", 0.172, 0.2566, 0.6495], ["O", 0.7753, 0.8648, 0.4965], ["Ti", 0.5908, 0.9439, 0.6118], ["O", 0.687, 0.6775, 0.6536], ["O", 0.3389, 0.3022, 0.8957], ["O", 0.0504, 0.7237, 0.9519], ["O", 0.4204, 0.5189, 0.9575], ["O", 0.5097, 0.5475, 0.6744], ["O", 0.7864, 0.7827, 0.5742], ["O", 0.6094, 0.2785, 0.6029], ["O", 0.6746, 0.2467, 0.8159], ["O", 0.875, 0.9255, 0.8973], ["Ti", 0.1884, 0.5203, 0.7021], ["Zr", 0.2161, 0.9534, 0.6139], ["O", 0.0775, 0.4821, 0.8157], ["O", 0.6017, 0.6974, 0.733], ["Ti", 0.1158, 0.1614, 0.5418], ["Ti", 0.6194, 0.3922, 0.5675], ["O", 0.3557, 0.5904, 0.5456], ["Zr", 0.331, 0.2042, 0.8471], ["O", 0.5295, 0.9195, 0.8785], ["O", 0.2463, 0.8671, 0.7635], ["Ti", 0.5726, 0.6685, 0.6815], ["Zr", 0.5655, 0.0699, 0.7464], ["O", 0.3333, 0.9933, 0.5772], ["O", 0.5206, 0.4543, 0.5362], ["Ti", 0.4112, 0.4058, 0.9202], ["O", 0.395, 0.7312, 0.7672], ["O", 0.1881, 0.11, 0.5913], ["Zr", 0.5158, 0.0571, 0.9217], ["Zr", 0.1905, 0.3957, 0.7836], ["Zr", 0.2441, 0.6632, 0.5738], ["O", 0.2081, 0.4861, 0.5734], ["Ti", 0.262, 0.31, 0.6842], ["Ti", 0.8205, 0.1687, 0.7809], ["Ti", 0.7811, 0.8969, 0.5461], ["O", 0.0362, 0.4775, 0.953], ["Ti", 0.3195, 0.1321, 0.7579], ["O", 0.4312, 0.9358, 0.5065], ["O", 0.6398, 0.1174, 0.8832], ["O", 0.3908, 0.3781, 0.6862], ["Ti", 0.0273, 0.5944, 0.6359], ["Ti", 0.2757, 0.2152, 0.9388], ["O", 0.4493, 0.1261, 0.8725], ["O", 0.9724, 0.2068, 0.6606], ["O", 0.7122, 0.1019, 0.758], ["Zr", 0.873, 0.4884, 0.5838], ["O", 0.8515, 0.4684, 0.818], ["O", 0.3335, 0.6153, 0.6263], ["Ti", 0.5936, 0.5875, 0.8589], ["O", 0.6259, 0.1119, 0.4997], ["O", 0.9929, 0.1675, 0.9309], ["O", 0.1063, 0.8911, 0.5817], ["O", 0.0434, 0.345, 0.8741], ["Zr", 0.768, 0.0184, 0.8762], ["Ti", 0.3972, 0.885, 0.5516], ["O", 0.6605, 0.6305, 0.9895], ["O", 0.9604, 0.6756, 0.8294], ["O", 0.535, 0.3379, 0.9358], ["O", 0.298, 0.7863, 0.5384], ["O", 0.0847, 0.2783, 0.5861], ["O", 0.0311, 0.4673, 0.6151], ["Ti", 0.1655, 0.3848, 0.6054], ["O", 0.096, 0.0403, 0.5212], ["O", 0.8735, 0.8756, 0.9824], ["O", 0.4762, 0.9571, 0.6476], ["O", 0.2103, 0.0504, 0.7502], ["O", 0.3304, 0.8629, 0.8339], ["O", 0.8457, 0.7223, 0.9257], ["O", 0.7176, 0.9805, 0.9354], ["O", 0.294, 0.3169, 0.5866], ["O", 0.5868, 0.3045, 0.69], ["Zr", 0.2462, 0.7052, 0.7544], ["Ti", 0.8635, 0.1663, 0.6899], ["O", 0.8411, 0.0896, 0.834], ["O", 0.0678, 0.0202, 0.6371], ["Zr", 0.9636, 0.6037, 0.9303], ["O", 0.4793, 0.1995, 0.7565], ["Zr", 0.461, 0.435, 0.816], ["O", 0.3872, 0.153, 0.6349], ["O", 0.5517, 0.1096, 0.6884], ["Ti", 0.207, 0.9346, 0.7151], ["O", 0.0345, 0.1303, 0.8509], ["O", 0.4705, 0.2831, 0.8332], ["Ti", 0.073, 0.1702, 0.6276], ["Zr", 0.3913, 0.7193, 0.8382], ["O", 0.4617, 0.7531, 0.6728], ["O", 0.4511, 0.4434, 0.6076], ["O", 0.1467, 0.2995, 0.936], ["Ti", 0.5668, 0.1747, 0.8415], ["Ti", 0.7417, 0.3618, 0.8337], ["O", 0.1144, 0.9482, 0.8204], ["O", 0.5131, 0.8615, 0.579], ["O", 0.2741, 0.2473, 0.7906], ["O", 0.2162, 0.1634, 0.8871], ["Ti", 0.73, 0.6406, 0.9428], ["O", 0.9058, 0.9138, 0.6179], ["O", 0.7192, 0.4805, 0.5777], ["O", 0.2488, 0.7954, 0.6996], ["Zr", 0.6376, 0.1485, 0.5597], ["O", 0.8365, 0.565, 0.9636], ["O", 0.1058, 0.7382, 0.7869], ["O", 0.1508, 0.6474, 0.519], ["O", 0.4059, 0.0299, 0.7297], ["O", 0.8809, 0.028, 0.6924], ["O", 0.2281, 0.8943, 0.9423], ["O", 0.712, 0.6442, 0.8438], ["O", 0.0048, 0.2315, 0.518], ["O", 0.2529, 0.471, 0.9294], ["Ti", 0.4826, 0.3138, 0.7231], ["Ti", 0.9957, 0.9707, 0.5852], ["Zr", 0.1174, 0.6221, 0.8343], ["O", 0.8958, 0.808, 0.6774], ["O", 0.6871, 0.8803, 0.6379], ["O", 0.877, 0.5505, 0.8864], ["O", 0.5854, 0.1284, 0.9683], ["O", 0.8757, 0.3365, 0.5838], ["Ti", 0.982, 0.3671, 0.8242], ["O", 0.5388, 0.7856, 0.8163], ["Ti", 0.3987, 0.4966, 0.6499], ["O", 0.2822, 0.8053, 0.6174], ["O", 0.7418, 0.3406, 0.8849], ["Zr", 0.363, 0.4449, 0.5561], ["O", 0.267, 0.6737, 0.9614], ["O", 0.236, 0.4453, 0.6536], ["Ti", 0.3772, 0.6408, 0.9344], ["O", 0.2689, 0.9916, 0.67], ["O", 0.8503, 0.2365, 0.7346], ["O", 0.9295, 0.9008, 0.8172], ["O", 0.1159, 0.6646, 0.6088], ["O", 0.4656, 0.4759, 0.8809], ["O", 0.7042, 0.9214, 0.8387], ["O", 0.3084, 0.4319, 0.8175], ["Ti", 0.9737, 0.0372, 0.8177], ["O", 0.0923, 0.569, 0.8904], ["O", 0.3749, 0.1094, 0.9441], ["O", 0.0651, 0.3051, 0.7923], ["O", 0.4705, 0.1511, 0.5484], ["O", 0.3515, 0.3155, 0.9709], ["O", 0.5, 0.9244, 0.9504], ["O", 0.9331, 0.5223, 0.5354], ["Zr", 0.7977, 0.7689, 0.633], ["O", 0.8642, 0.2856, 0.8147], ["O", 0.9148, 0.9522, 0.5399], ["O", 0.5534, 0.062, 0.8102], ["O", 0.5622, 0.914, 0.762], ["Zr", 0.1839, 0.7655, 0.9229], ["Ti", 0.0387, 0.8208, 0.8231], ["Ti", 0.9111, 0.226, 0.5573], ["O", 0.1081, 0.7701, 0.8672], ["O", 0.4871, 0.5922, 0.8208], ["Ti", 0.9588, 0.929, 0.6724], ["O", 0.3074, 0.6978, 0.8901], ["O", 0.679, 0.9862, 0.564], ["O", 0.1915, 0.3763, 0.7231], ["O", 0.9418, 0.0939, 0.7728], ["O", 0.3575, 0.3874, 0.4998], ["Ti", 0.6189, 0.2048, 0.6519], ["O", 0.2434, 0.1969, 0.5242], ["O", 0.6614, 0.3026, 0.5311], ["O", 0.4681, 0.7316, 0.9568], ["O", 0.6272, 0.4544, 0.8347]]}, "definitions": "The barrier for holes is the channel's valence edge less the insulator's, and that for electrons is the insulator's conduction edge less the channel's. By our own rule, the glass's valence edge passes over one filled level for every 20 anions, which in oxides usually puts it 0.2 to 0.7 eV under the highest, and with nitrogen can put it further. Its conduction edge passes over up to as many empty levels that are spread over fewer than ten atoms.", "notes_on_the_results": {"caveats": ["The channel has next to no gap in this calculation, and any that the real one has would lower the barrier for electrons."]}, "run_times": ["r²SCAN and HSE06 on the channel's crystal in our DFT code (8 atoms): 59 s on 16 vCPUs (AMD EPYC).", "melt, quench and vibrations of the glass with PET-MAD, 6 runs (102 atoms): 931 to 2,815 s each on 4 vCPUs (AMD EPYC, Intel Xeon).", "r²SCAN relaxation of the glass in our DFT code, 6 runs (102 atoms): 165 to 732 s each on 16 vCPUs (AMD EPYC, Intel Xeon).", "levels of the glass in our DFT code, once with HSE06 and twice with dielectric-dependent PBE0, 6 runs (102 atoms): 257 to 531 s each on 16 vCPUs (AMD EPYC, Intel Xeon).", "melt and quench of the insulator on the channel with PET-MAD, 10 runs (280 atoms): 704 to 1,795 s each on 16 vCPUs (AMD EPYC, Intel Xeon).", "r²SCAN relaxation of the stack in our DFT code, 10 runs (280 atoms): 520 to 1,138 s each on 16 vCPUs (AMD EPYC, Intel Xeon)."]}